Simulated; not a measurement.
{"formula": "Y3Pt3In2Sn", "space_group": "Amm2", "property": "plasma frequency and Fermi velocity", "method": {"name": "r²SCAN", "program": "The DFT code and BoltzTraP2 26.3.1", "known_error": "In our tests on 28 metals, its plasma frequencies missed the measured ones by 13% in the median and were mostly too high, most of all in the magnets Fe and FeSn, at 1.7 and 2.6 times the measured."}, "notes": ["BoltzTraP2 interpolated the bands from 189 irreducible k-points. The sums over the Fermi surface are at 300 K, without spin–orbit coupling. The plasma frequency is Drude's, unscreened. All electrons are taken to have one mean free path λ, which isn't calculated. Correlations that make electrons heavier are left out."], "values": {"plasma_frequency_eV": 3.76, "rms_fermi_velocity_1e5_m_per_s": 5.01, "resistivity_times_mean_free_path_1e-16_ohm_m2": 19.7, "lowest_plasma_frequency_eV": 2.51, "highest_plasma_frequency_eV": 5.27, "resistivity_times_mean_free_path_along_best_axis_1e-16_ohm_m2": 9.99, "resistivity_times_mean_free_path_along_worst_axis_1e-16_ohm_m2": 44.7}, "structure": {"cell": {"a": 3.881, "b": 13.169, "c": 7.621}, "sites": [["Y", "2a", 0, 0, 0], ["Y", "4d", 0, 0.2043, 0.3936], ["Pt", "2a", 0, 0, 0.5909], ["Pt", "4e", 0.5, 0.166, 0.0969], ["In", "4e", 0.5, 0.1298, 0.7267], ["Sn", "2b", 0.5, 0, 0.3359]], "relaxed_in": "r²SCAN", "starting_structure": "a calculated one from the Open Quantum Materials Database"}, "ground_state": {"method": "r²SCAN", "program": "dft", "energy_above_hull_meV_per_atom": 0, "magnetic_order": "none"}, "notes_on_the_results": {"notes": ["The plasma frequency is 5.27 eV along a, 2.91 along b and 2.51 along c, with a root mean square of 3.76. On their own k-mesh, these sums have 0.47 states per eV and atom at the Fermi level.", "The resistivity times λ is 9.99 × 10⁻¹⁶ Ω m² along a, 33.6 along b and 44.7 along c, with a harmonic mean of 19.7."]}, "run_times": {"this_property": ["r²SCAN single point with band energies (9 atoms, 210 k-points, bands at 73 k-points): 31 s on 4 vCPUs (AMD EPYC).", "r²SCAN single point with band energies, 2 runs (9 atoms, 210 k-points): 18 s (bands at 189 k-points) and 32 s (bands at 320 k-points) on 16 vCPUs (AMD EPYC).", "BoltzTraP2, band interpolation and Boltzmann transport, 2 runs (9 atoms, 6 bands): 6 s (189 irreducible k-points) and 7 s (73 irreducible k-points) on 4 vCPUs (Intel Xeon).", "Together these used 16 vCPU-minutes."]}}